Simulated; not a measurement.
{"formula": "Rb2NaAmI6", "space_group": "R-3m", "property": "relaxed structure and formation energy", "method": {"name": "r²SCAN+rVV10", "program": "dft", "known_error": "On compounds of Pa to Cm in our tests, with or without rVV10, it missed over 50 measured formation enthalpies by 0.07 to 0.08 eV per atom and 147 volumes by 2.2% on average."}, "notes": ["DFT took every step of the relaxation. No distortion of lower symmetry was looked for, except any that an order of spins or orbitals brings, so the crystal may be unstable against one.", "The values with spin–orbit coupling rest on a further run, with no atom moved and the spins started along c. All the others leave it out. With Pa to Cm we haven't tested the coupling's effect on the formation energy against measurement, and it can differ much between functionals and between programs.", "The hull is built from a list of measured and predicted phases of these elements, in the same method. Most of those were relaxed by a learned potential and then loosely by DFT, which in a few left the potential's cell as it was.", "In our tests the cohesive energies of Th to Cm missed by up to 1 eV per atom.", "The density takes Am's mass number as 243.", "Nearly all the compounds of Am from which the hull is built are copies of like elements' compounds, so a missing competing phase is likelier than usual.", "A partly filled 5f shell has several states in r²SCAN, and a calculation can end in one that is up to 0.1 eV per atom above the lowest, with another gap and another ranking of the magnetic orders. An order of the 5f electrons can distort a crystal far more here than it really does: in our tests it strained a cubic one by 3.5%. In our tests against measurement, r²SCAN bound trivalent americium too weakly, by about 0.8 eV for each Am atom, and tetravalent by 0.4. So it can make americium divalent where it really isn't.", "The moments on americium are the spins alone, without the orbital moment. In trivalent americium, the usual kind, the orbital moment cancels the spin, so americium may really have no moment.", "Americium has no stable isotope, so this crystal is radioactive.", "r²SCAN+rVV10 can choose the wrong magnetic order, or give one to a crystal that really has none."], "caution": "Some of these results are doubtful; see the notes after them.", "values": {"formation_energy_eV_per_atom": -1.48, "energy_above_hull_meV_per_atom": 75, "cohesive_energy_eV_per_atom": 2.89, "band_gap_eV": 0.21, "gap_is_direct": false, "least_direct_gap_eV": 0.29, "density_g_per_cm3": 4.41, "volume_Å3_per_atom": 45.17, "magnetic_order": "ferromagnetic", "kind_of_order_is_decided_in_this_method": false, "net_moment_μB_per_formula_unit": 6.0, "formation_energy_with_spin_orbit_eV_per_atom": -1.479, "band_gap_with_spin_orbit_eV": 0.18, "dimensions_of_bonding": 3, "is_polar": false, "nearest_neighbours_Å": {"Na–I": 3.04, "Am–I": 3.05, "Rb–I": 4.15}, "neighbours": {"Rb": "12 I (3 at 4.15, 6 at 4.34 and 3 at 4.40 Å) [RbI₁₂ cuboctahedron]", "Na": "6 I at 3.04 Å [NaI₆ octahedron]", "Am": "6 I at 3.05 Å [AmI₆ octahedron]", "I": "1 Na at 3.04 Å, 1 Am at 3.05 Å and 4 Rb (1 at 4.15, 2 at 4.34 and 1 at 4.40 Å)"}, "lowest_mixture_of_other_formulas": [{"formula": "Rb2AmI5", "space_group": "Pnma", "share_of_atoms": 0.8, "formation_energy_eV_per_atom": -1.576, "structure_is_by_analogy": true}, {"formula": "NaI", "space_group": "Fm-3m", "share_of_atoms": 0.2, "formation_energy_eV_per_atom": -1.472, "structure_is_from": "the Materials Project"}], "energy_above_that_mixture_meV_per_atom": 75}, "structure": {"cell": {"a": 8.685, "c": 20.744}, "sites": [["Rb", "6c", 0, 0, 0.2441], ["Na", "3a", 0, 0, 0], ["Am", "3b", 0, 0, 0.5], ["I", "18h", 0.1654, 0.8346, 0.0843]], "relaxed_in": "r²SCAN+rVV10", "before_relaxation": {"source": "a guess, made by putting other elements into another crystal's structure, with its cell estimated from like compounds, by learned potentials and a fit to DFT's volumes", "space_group": "Fm-3m", "cell": {"a": 12.254}, "sites": [["Rb", "8c", 0.25, 0.25, 0.25], ["Na", "4a", 0, 0, 0], ["Am", "4b", 0.5, 0.5, 0.5], ["I", "24e", 0.2517, 0, 0]]}}, "notes_on_the_results": {"notes": ["The crystal's relaxation began in space group Fm-3m with 10 atoms in the primitive cell, and didn't keep that symmetry.", "Through its 6 I, Na shares corners with 6 Am. Through its 6 I, Am shares corners with 6 Na. That count leaves out Rb.", "The formation energy is relative to bcc Rb, bcc Na, double hcp Am (antiferromagnetic in r²SCAN+rVV10, unlike the real metal) and solid I₂.", "Another structure of this formula, one built by analogy with a form of Rb₂NaNdI₆, in space group Fm-3m, lies 1 meV per atom above the crystal, which counts as a tie, and has nearly the same volume.", "The magnetic order is undecided, since the lowest states are too close to rank with confidence.", "The starting structure's symmetry leaves electrons in a partly filled degenerate level, so strains that split it were tried too, and led to this state.", "Spin–orbit coupling, which the search of orders leaves out, splits an f shell's levels by itself, so the real crystal may gain nothing by distorting.", "The band gap is indirect, from Γ to the zone-boundary point k = (0, 0, 1.5). Both edges of the gap belong to the majority spin. The least direct gap within one spin lies at the zone-boundary point k = (0, 0, 1.5). r²SCAN puts the filled 5f levels of americium too high and the empty ones too low, so the real gap may be much wider than r²SCAN's, as it was by 1.5 to 2 eV in our tests of three dioxides. Here k is in the reciprocal axes of the conventional cell.", "Spin–orbit coupling changes the gap by at most a third, and on average narrows the direct gaps by under a third of the least one, so the bands are taken not to be inverted by it."]}, "run_times": {"relaxation_and_ground_state": ["r²SCAN+rVV10 single point, 7 runs (10 atoms, spin-polarised): from 37 s to 84 s (both of those: 4×4×4 k-mesh, light settings) on 4 vCPUs (Intel Xeon), summing to 7.6 min.", "r²SCAN+rVV10 single point, 5 runs (20 atoms, spin-polarised): from 29 s (32 k-points, light settings) to 3.9 min (63 k-points) on 16 vCPUs (Intel Xeon), summing to 6.9 min.", "r²SCAN+rVV10 relaxation, 7 runs (spin-polarised): from 59 s (10 atoms, 6×6×6 k-mesh, 2 steps) to 6.8 min (20 atoms, 75 k-points, 7 steps) on 16 vCPUs (Intel Xeon), summing to 22 min.", "r²SCAN+rVV10 single point with band energies, 4 runs (10 atoms, spin-polarised): from 18 s (3×3×3 k-mesh, bands at 13 k-points) to 1.8 min (108 k-points, bands at 11 k-points) on 16 vCPUs (Intel Xeon), summing to 3.7 min.", "r²SCAN+rVV10+SOC single point with band energies, 2 runs (10 atoms, 3×3×3 k-mesh): 1.7 min (bands at 13 k-points) and 4.8 min (with a search for the band edges over many further k-points) on 16 vCPUs.", "Together these used 11 vCPU-hours."]}}